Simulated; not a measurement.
{"formula": "La4C2N5", "space_group": "C2/m", "property": "optical response and colour of a metal", "method": {"name": "r²SCAN", "program": "dft", "known_error": "In our tests on 21 metals, its reflectance near 633 nm missed the measured one by 4 percentage points in the median, but by 19 to 28 in copper, TiN and AuAl₂, and in an earlier test by 38 in VN."}, "notes": ["The spectrum is that of independent particles, without local fields or spin–orbit coupling. The free electrons' damping isn't calculated, but taken as 0.1 eV. The transitions between bands are smeared by 0.1 eV, and their lifetimes, which would smooth peaks and dips, are left out.", "A reflectance is a flat surface's at normal incidence, and the colour is that of its mirror reflection in daylight. They and ε are means over polarisations. The film is free-standing and has that mean ε, and the sunlight is AM1.5G. The sphere is far smaller than the wavelength, and a value for a range is a mean over photon energy. The dip is the lowest clear local minimum from 390 to 750 nm, and its place is only rough.", "r²SCAN misplaces the f levels of La, so the transitions from or to them are unreliable.", "The lowest plasmon is taken as the first energy at which ε₁ rises through zero with an ε₂ under 2, or under 5 if that zero is sharp. The strongest peak of energy loss can lie far higher. Over 8 eV ε₁ often grazes zero, so the plasmon can be many eV wide, and another zero could have counted. Its energy hasn't been tested against measurement."], "values": {"unscreened_plasma_energy_of_free_electrons_eV": 2.49, "least_unscreened_plasma_energy_over_polarisations_eV": 1.43, "polarisation_of_plasmon_and_onset": "in the direction in which the crystal conducts best", "lowest_plasmon_eV": 10.91, "interband_onset_eV": null, "reflectance_percent": {"450 nm": 25, "550 nm": 23, "633 nm": 26, "650 nm": 26}, "permittivity_at_633_nm": {"ε1": 5.7, "ε2": 4.9}, "dip_in_reflectance": {"wavelength_nm": 530, "reflectance_percent": 22}, "interband_ε2": {"0.5 eV": 5.4, "0.75 eV": 7.0, "1 eV": 5.9, "1.25 eV": 5.1, "1.5 eV": 6.6, "2 eV": 5.0, "3 eV": 5.0, "5 eV": 6.4}, "colour_CIELAB": {"L*": 56, "a*": 6, "b*": -2, "C*": 6}, "sunlight_absorbed_by_an_opaque_piece_percent": 71, "daylight_through_a_10_nm_film_percent": 61, "width_of_hyperbolic_range_eV": 0.14, "absorption_of_a_small_sphere_in_water_um2_per_um3": {"400 to 700 nm": 11, "700 to 1350 nm": 8.6}, "mean_interband_ε2_from_800_to_2500_nm": 6.2}, "structure": {"cell": {"a": 12.345, "b": 3.758, "c": 8.996, "beta": 130.05}, "sites": [["La", "4i", 0.077, 0, 0.3397], ["La", "4i", 0.3093, 0, 0.8865], ["C", "4i", 0.425, 0, 0.4068], ["N", "2a", 0, 0, 0], ["N", "4i", 0.3101, 0, 0.4064], ["N", "4i", 0.3927, 0, 0.2229]], "relaxed_in": "r²SCAN", "starting_structure": "a calculated one from the Open Quantum Materials Database"}, "ground_state": {"method": "r²SCAN", "program": "dft", "energy_above_hull_meV_per_atom": 40, "magnetic_order": "none"}, "notes_on_the_results": {"notes": ["The free electrons' plasma energy is 2.49 eV (3.1 perpendicular to the bc plane, 2.6 along b and 1.4 along c). The plasmon is given for light polarised in the direction in which the crystal conducts best. That polarisation's ε₁ first rises through zero at 1.01 eV, but with an ε₂ of 6.4 that is too damped to count as a plasmon. The lowest zero that is sharp, or has little loss, is the plasmon at 10.91 eV.", "Up to 8 eV, the mean ε₂ of the transitions between bands has local peaks of 8.1 at 0.7 eV, 6.7 at 1.5 eV and 6.8 at 5.2 eV. For light polarised in the direction in which the crystal conducts best, the ε₂ of the transitions between bands is already over 1 at 0.3 eV, the lowest energy that is looked at, so no onset is given. A clear window, in which it stays under 1 just above the plasmon, is looked for only where the plasmon lies under 5 eV.", "At 633 nm, depending on the polarisation, the reflectance runs from 20 to 30%, a contrast of 9 points by the unrounded values.", "Between 0.5 and 5 eV, a small sphere of it in water absorbs with its most prominent peak at 2.19 eV, where its cross-section for each volume is 12 μm² per μm³ and ε is 2.9 + 4.6i for the polarisation that absorbs most. By 5 eV that cross-section has risen further, to 28. The sphere's plasmon needs ε₁ near −3.5 and a small ε₂.", "From 0.41 eV to 0.55 eV the crystal is hyperbolic: ε₁ is negative for one polarisation and positive for another, and in both larger in size than ε₂. The loss matters least at 0.46 eV, where ε is −26 + 14i nearly perpendicular to the bc plane and 7.1 + 3.8i at 6° from c. Its lower end is set by the positive ε₁, and just beyond it ε is 3.3 + 3.8i at 4° from c. Its upper end is set by the negative ε₁, and just beyond it ε is −13 + 13i nearly perpendicular to the bc plane."]}, "run_times": {"this_property": ["r²SCAN single point with independent-particle optics (11 atoms, 384 k-points, 96-point k-mesh for the optics, 137 bands, k·p interpolation between the k-points): 38 s on 16 vCPUs (AMD EPYC)."]}}